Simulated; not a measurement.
{"formula": "RbMgZnBr5", "space_group": "C2/c", "property": "effective masses", "method": {"name": "r²SCAN+rVV10 without spin–orbit coupling or phonons, as the bare bands' conductivity masses, averaged over each edge's carriers at 300 K", "program": "The DFT code and BoltzTraP2 26.3.1", "known_error": "We have no test on bands as narrow as its holes', whose masses depend strongly on the functional, and whose real carriers often hop as small polarons, while in our tests the electrons' masses of 12 semiconductors were 8% off HSE06's."}, "notes": ["A carrier's mass is the harmonic mean over directions.", "The distance to the next band is the least at one k-point, among the states within 0.1 eV of the edge.", "The remaining notes are on the crystal's structure and ground state.", "The gap of a halide in r²SCAN+rVV10 is typically 25 to 35% too narrow, by our tests."], "values": {"electron_mass_mₑ": 0.35, "electron_masses_by_direction_mₑ": {"at 6° from the normal to the ab plane": 0.33, "along b": 0.34, "at 6° from a": 0.39}, "electron_density_of_states_mass_mₑ": 0.34, "effective_density_of_conduction_states_at_300_K_per_cm3": 5e+18, "conduction_bottom_at": "Γ", "distance_to_the_next_conduction_band_eV": 0.7, "hole_mass_mₑ": 3.2, "hole_masses_by_direction_mₑ": {"at 7° from [101]": 1.6, "along b": 5.2, "at 10° from [10−1]": 6.9}, "hole_density_of_states_mass_mₑ": 4.7, "effective_density_of_valence_states_at_300_K_per_cm3": 2.6e+20, "valence_top_at": "Γ", "distance_to_the_next_valence_band_eV": 0.0}, "structure": {"cell": {"a": 9.122, "b": 12.068, "c": 9.57, "beta": 111.83}, "sites": [["Rb", "4e", 0, 0.3505, 0.25], ["Mg", "4a", 0, 0, 0], ["Zn", "4e", 0, 0.6882, 0.25], ["Br", "4e", 0, 0.073, 0.25], ["Br", "8f", 0.1153, 0.2027, 0.6075], ["Br", "8f", 0.1914, 0.4234, 0.9449]], "relaxed_in": "r²SCAN+rVV10", "starting_structure": "a calculated one from the Alexandria database"}, "ground_state": {"method": "r²SCAN+rVV10", "program": "dft", "energy_above_hull_meV_per_atom": 32, "magnetic_order": "none"}, "run_times": {"this_property": ["r²SCAN+rVV10 single point with band energies, 6 runs (16 atoms, 3×3×3 k-mesh): from 9 s (bands at 39 k-points) to 35 s (bands at 320 k-points) on 16 vCPUs (Intel Xeon), summing to 2.2 min.", "r²SCAN+rVV10 single point with band energies (16 atoms, 3×3×3 k-mesh, bands at 1 k-point): 25 s on 4 vCPUs (Intel Xeon).", "BoltzTraP2, band interpolation and Boltzmann transport (16 atoms, 10 bands, 560 irreducible k-points): 20 s on 4 vCPUs (Intel Xeon).", "Together these used 38 vCPU-minutes."]}}